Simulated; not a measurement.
{"formula": "Ca2LaGa4", "space_group": "Immm", "property": "optical response and colour of a metal", "method": {"name": "r²SCAN", "program": "dft", "known_error": "In our tests on 21 metals, its reflectance near 633 nm missed the measured one by 4 percentage points in the median, but by 19 to 28 in copper, TiN and AuAl₂, and in an earlier test by 38 in VN."}, "notes": ["The spectrum is that of independent particles, without local fields or spin–orbit coupling. The free electrons' damping isn't calculated, but taken as 0.1 eV. The transitions between bands are smeared by 0.1 eV, and their lifetimes, which would smooth peaks and dips, are left out.", "A reflectance is a flat surface's at normal incidence, and the colour is that of its mirror reflection in daylight. They and ε are means over polarisations. The film is free-standing and has that mean ε, and the sunlight is AM1.5G. The sphere is far smaller than the wavelength, and a value for a range is a mean over photon energy.", "r²SCAN misplaces the f levels of La, so the transitions from or to them are unreliable.", "The lowest plasmon is taken as the first energy at which ε₁ rises through zero with an ε₂ under 2, or under 5 if that zero is sharp. The strongest peak of energy loss can lie far higher. Over 8 eV ε₁ often grazes zero, so the plasmon can be many eV wide, and another zero could have counted. Its energy hasn't been tested against measurement."], "structure": {"cell": {"a": 4.275, "b": 4.457, "c": 18.625}, "sites": [["Ca", "4i", 0, 0, 0.1857], ["La", "2b", 0, 0.5, 0.5], ["Ga", "4i", 0, 0, 0.3611], ["Ga", "4j", 0.5, 0, 0.4331]], "relaxed_in": "r²SCAN", "starting_structure": "a calculated one from the Alexandria database"}, "values": {"unscreened_plasma_energy_of_free_electrons_eV": 2.86, "least_unscreened_plasma_energy_over_polarisations_eV": 1.66, "polarisation_of_plasmon_and_onset": "along b", "lowest_plasmon_eV": 12.69, "interband_onset_eV": null, "reflectance_percent": {"450 nm": 49, "550 nm": 47, "633 nm": 49, "650 nm": 50}, "permittivity_at_633_nm": {"ε1": 1.4, "ε2": 18}, "interband_ε2": {"0.5 eV": 19, "0.75 eV": 24, "1 eV": 24, "1.25 eV": 17, "1.5 eV": 19, "2 eV": 17, "3 eV": 9.8, "5 eV": 7.8}, "colour_CIELAB": {"L*": 75, "a*": 0, "b*": 0, "C*": 0}, "sunlight_absorbed_by_an_opaque_piece_percent": 50, "daylight_through_a_10_nm_film_percent": 28, "width_of_hyperbolic_range_eV": 0.0, "absorption_of_a_small_sphere_in_water_um2_per_um3": {"400 to 700 nm": 18, "700 to 1350 nm": 6.6}, "mean_interband_ε2_from_800_to_2500_nm": 21}, "ground_state": {"method": "r²SCAN", "program": "dft", "energy_above_hull_meV_per_atom": 0, "magnetic_order": "none"}, "notes_on_the_results": {"notes": ["The free electrons' plasma energy is 2.86 eV (3.1 along a, 3.5 along b and 1.7 along c). The plasmon is given for light polarised along b, where the crystal conducts best. That polarisation's ε₁ first rises through zero at 1.52 eV, but with an ε₂ of 11 that is too damped to count as a plasmon. The lowest zero that is sharp, or has little loss, is the plasmon at 12.69 eV.", "Up to 8 eV, the mean ε₂ of the transitions between bands has local peaks of 24 at 0.8 eV and 21 at 1.7 eV. For light polarised along b, the ε₂ of the transitions between bands is already over 1 at 0.3 eV, the lowest energy that is looked at, so no onset is given. A clear window, in which it stays under 1 just above the plasmon, is looked for only where the plasmon lies under 5 eV.", "At 633 nm, by axis, ε is 0.75 + 24i along a, 1.2 + 9.1i along b and 2.2 + 21i along c. Depending on the polarisation, it reflects 56% along a, 38% along b and 53% along c, a contrast of 18 points.", "The absorption of a small sphere of it in water has no strong, clear peak between 0.5 and 5 eV, but rises to 60 μm² per μm³ by 5 eV. The sphere's plasmon needs ε₁ near −3.5 and a small ε₂.", "From 2.05 eV to 4.12 eV, ε₁ is negative for one polarisation and positive for another, and that is the widest of several such stretches. But to count as hyperbolic it has to be larger in size than ε₂ in both, and no such range is 0.05 eV wide. Within that stretch it comes nearest at 2.60 eV, where ε is −4.1 + 15i along a, 4.8 + 12i along b and −4.8 + 12i along c."]}, "run_times": {"this_property": ["r²SCAN single point with independent-particle optics (7 atoms, 392 k-points, 72 empty bands): 23 min on 4 vCPUs (AMD EPYC)."]}}